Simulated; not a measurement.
{"formula": "Al4CO4", "space_group": "Cmc2_1", "property": "spontaneous polarisation and its reversal", "method": {"name": "r²SCAN, by the Berry phase along a path from a relaxed non-polar structure, at 0 K", "program": "The DFT code, with our own scripts for that structure, the path, the branch and the barrier", "known_error": "The error of these figures isn't known, since our tests against measurement counted no such run."}, "notes": ["Of six far references that were found, DFT was given only the one that a learned potential, PET-OMat, chose after relaxing each itself. No value here is the potential's.", "The search can miss a real ferroelectric, as in our tests it did NaNO₂, which reverses by turning its groups.", "The remaining notes are on the crystal's structure and ground state.", "The gap in r²SCAN is typically 20 to 30% too narrow, by our tests."], "caution": "Some of these results are doubtful; see the notes after them.", "structure": {"cell": {"a": 5.738, "b": 8.539, "c": 9.095}, "sites": [["Al", "4a", 0, 0.0619, 0], ["Al", "4a", 0, 0.3986, 0.0804], ["Al", "8b", 0.2288, 0.3359, 0.7904], ["C", "4a", 0, 0.1952, 0.1747], ["O", "4a", 0, 0.1952, 0.8448], ["O", "4a", 0, 0.4418, 0.7008], ["O", "8b", 0.2449, 0.0652, 0.4661]], "relaxed_in": "r²SCAN", "starting_structure": "a measured one from the Crystallography Open Database"}, "values": {"spontaneous_polarisation_μC_per_cm2": null, "switching_barrier_upper_bound_meV_per_atom": null, "polar_well_depth_upper_bound_meV_per_atom": null, "ideal_switching_field_upper_bound_MV_per_cm": null}, "ground_state": {"method": "r²SCAN", "program": "dft", "energy_above_hull_meV_per_atom": 0, "magnetic_order": "none"}, "notes_on_the_results": {"notes": ["This run failed a check, so its figures are only in these notes, as calculated, and aren't given as values. The route that was found is so long and so high that it says little of the crystal's own polarisation.", "The polarisation came out as 106 μC/cm², along +c. The polarisation is the change from the reference, a non-polar structure halfway to the reversed crystal, on the one branch that the Berry phase follows over 11 points of a path from there to the crystal, which are interpolated and not relaxed. It is the charge that this route carries, and one that moves other atoms, or turns whole molecules, can give another size or the opposite sign.", "Relaxed with its symmetry held, the reference has space group Cmce, and came out 285 meV per atom above the crystal.", "With its own axes and origin, it has a = 6.357 Å, b = 8.406 Å and c = 7.938 Å, with Al at 8d (0.2926, 0, 0), Al at 8f (0, 0.1743, 0.1581), C at 4a (0, 0, 0), O at 8e (0.25, 0.1413, 0.25) and O at 8f (0, 0.1285, 0.5737).", "From the reference to the crystal, the crystal's sites move along the polarisation by Al1 +0.89, Al2 −0.05, Al3 +0.42, C −0.63, O1 +0.24, O2 +0.27 and O3 −0.26 Å, measured from the mean of the O atoms. The largest shift in any direction is 1.47 Å, of Al.", "Barrier to reversal: at most 317 meV per atom, at 60% of the way from the crystal to the reference. The points between the two are interpolated and not relaxed, so the hump may be far smaller or absent on a better path, and another route could be easier. Without the hump, the barrier would be the reference's own height.", "Ideal switching field: at most 118 MV/cm, from the path's steepest slope of the energy against the polarisation, with the whole crystal turning over at once. Real crystals switch at far lower fields, by moving the walls between domains, if they don't break down first.", "The path has a gap at every point that was calculated, and the reference's is 2.40 eV.", "The search found only far references, which take a large shear, or a shift of over 1.2 Å for some atom or 0.56 Å as a root mean square. A real crystal may well not switch by so long a route.", "A path with a barrier of over 300 meV per atom doesn't show that a field could reverse the crystal."]}, "run_times": {"this_property": ["The learned potential PET-OMat, screening of polarisation-switching paths (18 atoms, 6 paths): 35 s on 4 vCPUs (AMD EPYC).", "r²SCAN relaxation, 2 runs (18 atoms, 48 k-points): 9 s (2 steps) and 15 s (10 steps) on 4 vCPUs (AMD EPYC).", "r²SCAN single point (18 atoms, 192 k-points): 7 s on 4 vCPUs (AMD EPYC).", "r²SCAN single point with band energies (18 atoms, 48 k-points, bands at 63 k-points): 6 s on 16 vCPUs (AMD EPYC).", "r²SCAN single point with band energies (18 atoms, 48 k-points, bands at 9 k-points): 4 s on 4 vCPUs (AMD EPYC).", "r²SCAN single point with Berry-phase polarisation, 11 runs (18 atoms, 245 k-points): 22 to 69 s each on 4 vCPUs, summing to 7.0 min.", "Together these used 34 vCPU-minutes."]}}